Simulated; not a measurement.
{"formula": "KSbH2Br8", "space_group": "P-1", "property": "Mössbauer parameters", "of": {"nucleus": "121Sb"}, "method": {"name": "r²SCAN+rVV10", "program": "dft", "known_error": "In our tests its isomer shifts missed 16 measured ones by 0.5 mm/s on average, and its quadrupole couplings missed 83 measured ones of various elements, three of them Sb's, by 10% in the median."}, "notes": ["The parameters are for atoms at rest. Velocities are for the γ ray of 37.13 keV. The coupling is eQVzz, for the ground level's tabulated quadrupole moment Q of −543 mb (Stone, IAEA, INDC(NDS)-0833, 2021).", "The isomer shift is against InSb, from the density at the nucleus by a straight line that is fitted to the measured shifts of 16 sites. In our tests that line put InSb itself at +0.47 mm/s, and not at zero. How well it ranks similar crystals hasn't been tested.", "Spin–orbit coupling is left out, which can move the gradients at and beside Sb. In our tests it moved some heavy elements' by next to nothing, and Bi's in Bi₂Se₃ by over half.", "The remaining notes are on the crystal's structure and ground state.", "The gap of a halide in r²SCAN+rVV10 is typically 25 to 35% too narrow, by our tests."], "caution": "The crystal's structure or ground state is in some doubt; see the notes after the results.", "structure": {"cell": {"a": 6.719, "b": 6.806, "c": 8.98, "alpha": 116.05, "beta": 94.42, "gamma": 98.92}, "sites": [["K", "1a", 0, 0, 0], ["Sb", "1b", 0, 0, 0.5], ["H", "2i", 0.4573, 0.5142, 0.7789], ["Br", "2i", 0.0429, 0.6902, 0.2113], ["Br", "2i", 0.1786, 0.8091, 0.6469], ["Br", "2i", 0.3486, 0.2282, 0.5078], ["Br", "2i", 0.513, 0.7219, 0.9342]], "relaxed_in": "r²SCAN+rVV10", "starting_structure": "a calculated one from the Alexandria database"}, "values": {"sites": {"Sb": {"isomer_shift_mm_per_s": 2.54, "quadrupole_coupling_mm_per_s": -0.85, "Vzz_1e21_V_per_m2": 1.95, "asymmetry": 0.55, "Vzz_axis": "towards a neighbouring Br"}}}, "ground_state": {"method": "r²SCAN+rVV10", "program": "dft", "energy_above_hull_meV_per_atom": 19, "magnetic_order": "none"}, "notes_on_the_results": {"notes": ["By Löwdin's projections, Sb's valence shell holds 1.41 s and 2.35 p electrons, of which the p orbital along the axis of Vzz holds 0.78 electrons, and the two across it 0.79 each on average. These counts move charge from anions to cations, so they compare only between sites with like neighbours, and to about 0.03 electron. In our tests an imbalance of under 0.2 electron followed the gradient poorly. In a few test crystals an s electron was worth about −19 mm/s of shift, and a p electron +1.", "The remaining notes are on the crystal's structure and ground state.", "The crystal's relaxation moved far from the starting structure."]}, "run_times": {"this_property": ["r²SCAN+rVV10 single point with electric field gradients (12 atoms, 120 k-points): 14 s on 16 vCPUs (Intel Xeon).", "r²SCAN+rVV10 single point (12 atoms, 120 k-points): 15 s on 16 vCPUs (Intel Xeon).", "Together these used 7.7 vCPU-minutes."]}}